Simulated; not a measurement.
{"formula": "K2AgSb", "space_group": "Cmcm", "property": "point defect", "of": {"defect": "O on Sb's site"}, "method": {"name": "HSE06 supercell at one k-point, with the atoms held where r²SCAN+rVV10 left them after a search in PBEsol, and corrected for its size", "program": "VASP 6.6.1, with our DFT code for the band gap and the permittivities, and pydefect 0.10.1 for the correction"}, "notes": ["Charges from +1 to −1 were calculated, in a supercell of 48 atoms whose images lie 10.4 Å apart. There, at one mean-value k-point, away from Γ, VASP relaxed twelve defect structures with PBEsol, and then, with r²SCAN+rVV10, the best at each charge that the defect held. A relaxation stops, often at its first step in the second functional, once it is predicted to gain under 4 meV more in the first or 8 meV in the second, and that gain is counted. One that runs out of steps may have up to 50 meV left. The size correction (after Kumagai and Oba) uses a static permittivity of 7.6 to 12.8 by axis.", "Only the nearest neighbours are listed, so longer bonds may be left out.", "The remaining notes are on the crystal's structure and ground state.", "The gap in r²SCAN+rVV10 is typically 20 to 30% too narrow, by our tests."], "caution": "Some of these results are doubtful; see the notes after them.", "structure": {"cell": {"a": 10.384, "b": 8.283, "c": 6.199}, "sites": [["K", "8g", 0.1719, 0.3526, 0.25], ["Ag", "4a", 0, 0, 0], ["Sb", "4c", 0, 0.7338, 0.25]], "relaxed_in": "r²SCAN+rVV10", "starting_structure": "a measured one from the Crystallography Open Database"}, "values": {"host_band_gap_eV": 1.7, "stable_charges": null, "transition_levels": [{"charges": "+1/-1", "above_valence_band_eV": null, "below_conduction_band_eV": null}]}, "ground_state": {"method": "r²SCAN+rVV10", "program": "our DFT code", "energy_above_hull_meV_per_atom": 0, "magnetic_order": "none"}, "notes_on_the_results": {"notes": ["VASP then ran HSE06 on two of the defect's structures and on the perfect cell, with the atoms held. Those are the states that were stable in r²SCAN or might become so, and the hybrid hasn't tested any other charge. The valence-band top is the perfect cell's highest level, moved by r²SCAN's step from its k-point to the true top, and the gap of 1.7 eV is HSE06's by our DFT code. These values leave out spin–orbit coupling, which narrows the ground state's gap by 0.03 eV.", "As the Fermi level rises through the gap, the defect's charge seems to go from +1 to −1. (+1/−1) isn't settled: at a charge of 0, the search for a trapped electron found only one that has at most a quarter of its orbital on any one atom, and whose depth this method can't give. Such a carrier can still be a small polaron that one atom shares with its neighbours. By r²SCAN or r²SCAN+rVV10, with the self-interaction taken out, most that we examined had over two thirds of their orbital on seven atoms. Whatever that state's energy, the charges +1 and −1 cross 1.20 eV above the valence-band top and 0.49 eV below the conduction-band bottom, so the donor level is at least that deep. The charge of −1 may not be stable at all, since the state at a charge of 0 may lie lower.", "Counting from the valence-band top, the study from r²SCAN+rVV10's energies, in the same gap, has (+1/−1) unsettled at 1.08 eV.", "At a charge of +1, it has 2 Ag at 2.14 Å and 3 K at 2.72 to 3.70 Å, where Sb had 2 Ag at 2.70 Å and 8 K at 3.55 to 3.65 Å (of which 5 K are now 3.93 to 4.62 Å away), and lies 0.9 Å off the site. At a charge of −1, it has 1 Ag at 2.04 Å and 4 K at 2.60 to 2.62 Å, where Sb had 2 Ag at 2.70 Å and 8 K at 3.55 to 3.65 Å (of which 4 K are now 4.17 to 4.64 Å away and 1 Ag is now 4.63 Å away), and lies 1.7 Å off the site, and one Ag atom has moved 2.8 Å towards the defect's site.", "The remaining notes are on the crystal's structure and ground state.", "The crystal's relaxation began in space group C222_1 with 8 atoms in the primitive cell, and ended within 0.03 Å of the higher symmetry of space group Cmcm."], "on_the_method": {"known_error": "Twenty donors' levels were 0.13 eV from measured ones on average, but the eight deeper than 0.1 eV were 0.3 off and the worst 1.2."}}, "run_times": {"this_property": ["Our DFT code, r²SCAN single point, 2 runs (8 atoms): 9 s (36 k-points) and 12 s (144 k-points) on 4 vCPUs (AMD EPYC).", "Our DFT code, r²SCAN single point with band energies, 2 runs (8 atoms, 36 k-points): 9 s (bands at 32 k-points) and 15 s (bands at 67 k-points) on 4 vCPUs (AMD EPYC).", "Our DFT code, HSE06 single point with band energies (8 atoms, 64 k-points, bands at 2 k-points): 79 s on 16 vCPUs (AMD EPYC).", "Our DFT code, r²SCAN single point with band energies (8 atoms, 105 k-points, bands at 4 k-points): 13 s on 4 vCPUs (AMD EPYC).", "Our DFT code, r²SCAN DFPT Γ-point phonons, permittivity and Born charges with their ground state (8 atoms, 72 k-points, 252-point k-mesh for the density and further k-points of its own for the field's response): 79 s on 16 vCPUs (AMD EPYC).", "pydefect, finite-size charge corrections, 15 runs: 2 to 3 s each on 4 vCPUs (AMD EPYC), summing to 36 s.", "Its runs, timed or not, include those on the perfect crystal, and the semilocal search for the defect's structures."]}}